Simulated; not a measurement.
{"fragment": "cyclo[C(CH2CH3)CH2CH2CHCH]", "formula": "C7H11", "face": "Ir(111)", "about": "Part of a network of reactions for the thermal atomic layer deposition of Ir on itself. The slab was cut from the crystal at rev-vdW-DF2's lattice (a = 3.859 Å), and is 11.1 Å thick, with its lowest 67% of atoms held. In rev-vdW-DF2's tests of this slab with Cl, CO and an adatom, a finer k-mesh than the energies' moved an energy of adsorption by up to 0.02 eV (1.0%), a wider cell (where the site was the same) by 0.05 eV (2.3%), and more held layers by 0.06 eV (2.9%), where the percentages are of those energies' mean size.", "method": "Plane-wave PAW DFT. rev-vdW-DF2 made the structures and vibrations, from starts that learned potentials proposed, and r²SCAN+rVV10, optB88-vdW and RPBE are single points on those structures. optB88-vdW is close kin to rev-vdW-DF2, so their agreement shows little, and RPBE has no dispersion, so it binds large fragments too weakly. A star marks what is adsorbed. Each fragment is alone in its cell on a clean face, where a film that grows is crowded and rough. Energies are electronic, with no zero-point energy unless they say so. The slab is Ir96, with its lowest 64 atoms held, in a cell of 1.03 nm² by 30 Å, with a dipole correction. Its k-mesh is 2×2 shifted for structures and 3×3 shifted for energies, which are extrapolated from a Gaussian smearing of 0.2 eV. Each energy had a search for lower electronic states. rev-vdW-DF2's also tested for a magnet, and the other methods have spin only where it found one. Free molecules and solids were relaxed in rev-vdW-DF2 too, in cells and meshes of their own, and each method has one cutoff for them and the slab. Atoms count as bonded within 1.22 times the sum of their covalent radii plus 0.1 Å, and hollows of different stacking aren't told apart. Wavenumbers are with the slab held still, so by the reduced mass the stretch of a bond to one of its atoms is too low, by up to about half where that atom is much the lighter.", "search": "The learned potential PET-MAD relaxed 64 starts, which were made by docking it at random sites. It then tried 32 changes to the lowest. Another learned potential relaxed 96 more starts. DFT relaxed 5 of the proposed structures.", "known_errors": ["Against 9 binding energies of H, O and small molecules on Ru, Rh and Ir, derived from measurements, the mean absolute error was 0.33 eV (29% of the mean size) in rev-vdW-DF2, 0.49 (43%) in r²SCAN+rVV10, 0.33 (29%) in optB88-vdW and 0.29 (25%) in RPBE. In rev-vdW-DF2, all of them were too strong. RPBE's error is mostly that of NH₃ and two alkanes, which it binds too weakly or not at all. In rev-vdW-DF2, 7 differences between them of over 0.2 eV (0.61 on average) were 25% off, and 100% had the right sign. So rev-vdW-DF2 missed our pass mark (0.2 eV and 25%, with differences under 50% off and 85% right in sign). Trends between faces are barely tested. No measured case had a halogen, a precursor or a large ligand, or was on Mo or a compound.", "A random 75 early fragments were searched again, about three times as hard and from another seed. In rev-vdW-DF2 that found a state over 0.1 eV lower (3% of a mean formation energy) in 6 of them, by at most 0.8 eV. The larger ones among them had had about 50 to 65 starts on PET-MAD, where later ones have 112."], "first_starts_that_became_something_else_on_PET-MAD": {"cyclo[C(CH2CH3)CH2CH2CCH]* + H*": 1}, "formation_energy_eV": {"reaction": "7 CH4(g) → cyclo[C(CH2CH3)CH2CH2CHCH]* + 8.5 H2(g)", "rev-vdW-DF2": 4.57, "r²SCAN+rVV10": 4.98, "optB88-vdW": 4.65, "RPBE": 7.33, "range": "2.76 eV, 51% of their mean size (0.41 eV without RPBE)", "signs": "agree"}, "in_rev-vdW-DF2": {"bonded": "C to 1 Ir (×3)", "bonds_to_the_slab_Å": {"C8–Ir(s)": [2.18], "C9–Ir(s)": [2.34], "C11–Ir(s)": [2.13]}, "own_bonds_Å": {"C1–C5": 1.52, "C5–C8": 1.52, "C8–C9": 1.45, "C9–C11": 1.47, "C11–C13": 1.54, "C8–C16": 1.53, "C13–C16": 1.54}, "bader_charge_e": -0.05, "bader_charges_e": {"C1": 0.02, "C5": 0.05, "C8": -0.06, "C9": -0.15, "C11": -0.09, "C13": 0.02, "C16": 0.04}, "work_function_eV": {"clean": 5.75, "with_it": 4.49}, "d_band_centre_of_the_bonded_atoms_when_clean_eV": -2.13, "largest_move_of_a_slab_atom_Å": 0.22, "wavenumbers_cm-1": "65 86 96 128 165 194 212 245 267 315 414 425 511 589 693 732 756 805 866 891 906 938 959 969 1021 1029 1037 1086 1108 1165 1174 1210 1225 1247 1265 1293 1327 1353 1383 1397 1399 1417 1427 2607 2751 2783 2787 2882 2897 2966 2969 2972 3009 3017", "poses_and_their_eV_above_it_on_the_structures_mesh": [["C to 1 Ir (×3)", 0.0], ["C to 1 Ir (×3)", 0.04], ["C to 1 Ir (×3)", 0.08], ["C to 1 Ir (×3)", 0.12]], "structure_Å": "C1 0.00 0.00 3.27; H2 -0.43 0.40 2.33; H3 -0.76 -0.67 3.71; H4 0.15 0.86 3.95; C5 1.30 -0.74 3.01; H6 1.10 -1.64 2.39; H7 1.70 -1.13 3.97; C8 2.40 0.09 2.38; C9 3.64 -0.57 2.00; H10 3.74 -1.67 2.14; C11 4.81 0.31 2.17; H12 5.68 -0.15 2.66; C13 4.28 1.61 2.79; H14 4.89 1.92 3.66; H15 4.36 2.48 2.09; C16 2.80 1.35 3.14; H17 2.16 2.22 2.93; H18 2.71 1.13 4.22; Ir(s) 2.41 0.29 0.21; Ir(s) 5.23 0.33 0.08"}, "run_times": ["a search for a fragment's poses with the learned potential PET-MAD (114 atoms): 363 s on 16 vCPUs (AMD EPYC).", "relaxations with a learned potential, and not DFT (114 atoms): 34 s on one shared H100.", "rev-vdW-DF2 relaxation of a slab, 6 runs (96 to 114 atoms): 58 to 273 s each on 16 vCPUs (AMD EPYC).", "rev-vdW-DF2 single point on a slab, with a search for lower electronic states, 3 runs (96 to 114 atoms): 37 to 461 s each on 16 vCPUs (AMD EPYC).", "r²SCAN+rVV10 single point on a slab, with a search for lower electronic states, 2 runs (96 to 114 atoms): 232 to 276 s each on 16 vCPUs (AMD EPYC).", "optB88-vdW single point on a slab, with a search for lower electronic states, 2 runs (96 to 114 atoms): 70 to 80 s each on 16 vCPUs (AMD EPYC).", "RPBE single point on a slab, with a search for lower electronic states, 2 runs (96 to 114 atoms): 52 to 61 s each on 16 vCPUs (AMD EPYC).", "rev-vdW-DF2 force constants of an adsorbate by finite differences in the DFT code, 3 runs (114 atoms): 841 to 1,029 s each on 16 vCPUs (AMD EPYC)."]}